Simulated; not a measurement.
{"formula": "TlCmS2", "space_group": "R-3m", "property": "band gap", "method": {"name": "HSE06, without phonons or spin–orbit coupling, but for the values that name the coupling", "program": "dft", "known_error": "We have no test on such magnets, and in our tests on four magnetic dioxides of actinides HSE06 missed the measured gap by 0.3 eV on average."}, "notes": ["Whether the gap is direct is judged in the zone of the magnetic cell, which is twice as large as the crystal's primitive cell and folds its bands.", "That is with the moments along c, and is only an estimate, since a magnet's band edges may be other states in the two methods.", "The remaining notes are on the crystal's structure and ground state.", "Nearly all the compounds of Cm from which the hull is built are copies of like elements' compounds, so a missing competing phase is likelier than usual.", "A non-collinear magnetic order, of which none was calculated, may be lower.", "r²SCAN+rVV10 can choose the wrong magnetic order, or give one to a crystal that really has none."], "caution": "The crystal's structure or ground state is in some doubt; see the notes after the results.", "structure": {"cell": {"a": 4.078, "c": 22.317}, "sites": [["Tl", "3a", 0, 0, 0], ["Cm", "3b", 0, 0, 0.5], ["S", "6c", 0, 0, 0.2345]], "relaxed_in": "r²SCAN+rVV10", "starting_structure": "a guess, made by putting other elements into another crystal's structure, with its cell estimated from like compounds, by learned potentials and a fit to DFT's volumes"}, "values": {"band_gap_eV": 2.28, "gap_type": "indirect", "least_direct_gap_eV": 2.32, "band_gap_with_spin_orbit_eV": 2.17}, "ground_state": {"method": "r²SCAN+rVV10", "program": "dft", "energy_above_hull_meV_per_atom": 0, "band_gap_eV": 1.76, "band_gap_with_spin_orbit_eV": 1.65, "magnetic_order": "antiferromagnetic"}, "notes_on_the_results": {"notes": ["The gap with spin–orbit coupling is HSE06's, less the 0.11 eV that the coupling takes from the gap in r²SCAN+rVV10 on this structure.", "The remaining notes are on the crystal's structure and ground state.", "In rougher runs, whose k-points may differ, another magnetic order lies only 0.8 meV per Cm above the one that is given, and has a gap in r²SCAN+rVV10 that is about 0.4 eV wider."]}, "run_times": {"this_property": ["HSE06 single point with band energies (8 atoms, 36 k-points, bands at 7 k-points, spin-polarised): 3.0 min on 16 vCPUs (Intel Xeon)."]}}